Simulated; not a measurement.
{"formula": "MoRhPt", "space_group": "I4mm", "property": "plasma frequency and Fermi velocity", "method": {"name": "r²SCAN", "program": "The DFT code and BoltzTraP2 26.3.1", "known_error": "In our tests on 28 metals, its plasma frequencies missed the measured ones by 13% in the median and were mostly too high, most of all in the magnets Fe and FeSn, at 1.7 and 2.6 times the measured."}, "notes": ["BoltzTraP2 interpolated the bands from 387 irreducible k-points. The sums over the Fermi surface are at 300 K, without spin–orbit coupling. The plasma frequency is Drude's, unscreened. All electrons are taken to have one mean free path λ, which isn't calculated. Correlations that make electrons heavier are left out."], "caution": "The crystal's structure or ground state is in some doubt; see the notes after the results.", "structure": {"cell": {"a": 2.743, "c": 11.748}, "sites": [["Mo", "2a", 0, 0, 0], ["Rh", "2a", 0, 0, 0.3446], ["Pt", "2a", 0, 0, 0.6674]], "relaxed_in": "r²SCAN", "starting_structure": "a calculated one from the Alexandria database"}, "values": {"plasma_frequency_eV": 6.79, "rms_fermi_velocity_1e5_m_per_s": 6.05, "resistivity_times_mean_free_path_1e-16_ohm_m2": 6.88, "lowest_plasma_frequency_eV": 4.07, "highest_plasma_frequency_eV": 7.8, "resistivity_times_mean_free_path_along_best_axis_1e-16_ohm_m2": 5.24, "resistivity_times_mean_free_path_along_worst_axis_1e-16_ohm_m2": 18.4}, "ground_state": {"method": "r²SCAN", "program": "dft", "energy_above_hull_meV_per_atom": 44, "magnetic_order": "none"}, "notes_on_the_results": {"notes": ["The plasma frequency is 7.80 eV in the ab plane and 4.07 along c, with a root mean square of 6.79. On their own k-mesh, these sums have 0.71 states per eV and atom at the Fermi level.", "The resistivity times λ is 5.24 × 10⁻¹⁶ Ω m² in the ab plane and 18.4 along c, with a harmonic mean of 6.88.", "The remaining notes are on the crystal's structure and ground state.", "Another structure of this formula, one from Alexandria in space group Imm2, lies 43 meV per atom below the crystal."]}, "run_times": {"this_property": ["r²SCAN single point with band energies, 3 runs (3 atoms, 1,125 k-points): from 6 s (bands at 157 k-points) to 8 s (bands at 387 k-points) on 4 vCPUs (AMD EPYC), summing to 21 s.", "BoltzTraP2, band interpolation and Boltzmann transport, 2 runs (3 atoms, 7 bands): 14 s (157 irreducible k-points) and 15 s (387 irreducible k-points) on 4 vCPUs (AMD EPYC).", "Together these used 3.3 vCPU-minutes."]}}